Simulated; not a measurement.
{"material": "amorphous Hf₅₀La₃₄Al₁₆ oxynitride with 21% N", "family": "amorphous high-κ oxides", "design": {"base": "Hf", "second": "Al", "second_percent": 16, "third": "La", "third_percent": 34, "fourth": null, "fourth_percent": 0, "nitrogen": 21}, "nominal_atomic_percent": {"Al": 6.19, "Hf": 19.35, "La": 13.16, "N": 12.87, "O": 48.42}, "method": "One cell of this glass, which learned potentials quenched from the melt and DFT then relaxed. One cell's values scatter about the glass's. Springs kept the hot anions from pairing. So fast a quench leaves more disorder than a real glass has, and the composition may really crystallise or unmix. VASP then calculated the cells in r²SCAN+rVV10 at one k-point, without spin. A learned potential proposes how the ions follow a strain or a field, and directions in which it slides are pinned. That can leave one cell's modulus a fifth too high. The moduli are Voigt's averages, an upper bound. Neighbours are counted within 1.32 times the cation's usual distance to its three nearest anions, and their means are over the cations. The mean bond length averages each kind of bond's median. The formation energy is from the elements' crystals and molecules, with no correction. The electrons' responses are plain r²SCAN's. The spectrum is of independent electrons on a finer mesh, with the empty bands raised by HSE06's shift. Tauc's line is fitted where α is 30,000 to 200,000 per cm, and no gap is given where it ends well below the cells' lowest transitions. The index is at 633 nm, from ε∞ in a finite field, with that spectrum's dispersion.", "check_against_measurements": {"summary": "Against measurements on dense films and bulk glasses of oxides and oxynitrides, this method's mean error, and its root-mean-square error in a change, were: density 1% low and 5% (45 cases); Young's modulus 18% low and 21% (29 cases); index 1% high and 3% (34 cases); dielectric constant κ 3% low and 37% (76 cases); Tauc gap 13% low and 23% (31 cases, and 1 with no value). Over amorphous materials of all sorts, they were 1% high and 2% for 50 bond lengths, and 1% high and 13% for 53 coordination numbers. No formation energy or thermal conductivity was compared.", "properties": {"density": {"bar": "met", "least_change_taken_as_resolved": "12%"}, "Young's modulus": {"bar": "missed, with an error in a change of 21% (23% among films), against a bar of 11% and 64% for predicting no change", "least_change_taken_as_resolved": "26%"}, "refractive index": {"bar": "missed, with an error in a change of 4.1% among films, against a bar of 3.5% and 19% for predicting no change", "least_change_taken_as_resolved": "7%"}, "dielectric constant κ": {"bar": "missed, with an error in a change of 37% (45% among films), against a bar of 15% and 90% for predicting no change", "least_change_taken_as_resolved": "57%"}, "Tauc gap": {"bar": "missed, with an error in a change of 23%, against a bar of 9% and 39% for predicting no change", "least_change_taken_as_resolved": "26%"}, "mean bond length": {"bar": "missed, with an error in a change of 2.7% among films, against a bar of 2% and 22% for predicting no change", "least_change_taken_as_resolved": "4%"}, "mean coordination number": {"bar": "missed, with an error in a change of 13% (15% among films), against a bar of 10% and 69% for predicting no change", "least_change_taken_as_resolved": "17%"}}}, "known_limit": "In the comparison with measurements, five of nine films with much La or Zr had a calculated κ of 1.6 to 1.8 times the measured one, though two of LaLuO₃ had a third too little. So a rise in κ that comes from adding either may not be real.", "atoms_in_the_cell": {"Al": 6, "Hf": 20, "La": 13, "N": 13, "O": 49}, "density_g_per_cm3": 7.472, "youngs_modulus_gpa": 120.21, "mean_coordination": 5.949, "mean_bond_length_angstrom": 2.24, "formation_energy_ev_per_atom": -3.209, "static_dielectric_constant": 20.316, "refractive_index": 2.15, "tauc_gap_ev": 3.771, "bulk_modulus_gpa": 116.766, "shear_modulus_gpa": 45.246, "electronic_dielectric_constant": 4.428, "hse06_gap_between_levels_at_gamma_ev": 3.59, "failures": [], "structure_from_the_learned_potential": {"cubic_cell_side_angstrom": 11.359, "positions_angstrom": {"Al": [[5.051, 10.287, 4.338], [0.332, 0.092, 6.716], [10.919, 9.376, 4.345], [4.428, 1.186, 3.031], [1.866, 9.815, 8.199], [2.287, 5.797, 9.6]], "Hf": [[10.276, 1.652, 4.046], [0.468, 0.58, 9.769], [9.618, 8.513, 1.251], [7.472, 4.197, 8.759], [10.63, 11.354, 1.257], [9.214, 1.451, 7.935], [7.585, 5.556, 2.693], [7.915, 10.937, 5.454], [5.322, 2.805, 0.79], [3.579, 11.21, 11.22], [7.665, 0.551, 2.289], [1.671, 11.127, 3.233], [5.15, 5.631, 10.966], [8.038, 7.362, 9.003], [0.103, 3.959, 8.601], [3.975, 0.364, 6.383], [4.96, 5.883, 7.378], [11.046, 6.131, 10.874], [9.287, 4.608, 5.888], [9.972, 9.615, 9.495]], "La": [[6.946, 0.158, 10.115], [1.683, 2.885, 0.767], [6.283, 2.753, 5.494], [4.087, 2.683, 8.847], [4.262, 5.346, 3.075], [9.261, 3.219, 0.322], [6.038, 8.693, 1.915], [11.165, 5.68, 3.104], [7.642, 7.549, 5.271], [4.954, 9.19, 8.57], [2.939, 7.998, 5.141], [2.162, 8.068, 1.341], [11.222, 7.258, 6.958]], "N": [[9.53, 7.719, 10.575], [8.219, 1.107, 4.212], [5.858, 4.13, 7.563], [8.579, 10.425, 1.235], [11.17, 9.815, 2.568], [0.637, 1.352, 2.714], [11.224, 10.244, 10.989], [3.453, 0.267, 4.252], [11.267, 1.888, 8.268], [8.303, 7.444, 2.322], [0.085, 10.248, 8.178], [10.009, 4.561, 9.864], [4.035, 6.081, 9.218]], "O": [[5.7, 11.29, 2.695], [9.318, 9.436, 5.108], [8.429, 5.712, 7.598], [2.281, 1.242, 10.326], [7.572, 4.748, 4.643], [5.989, 6.707, 3.555], [11.114, 1.679, 11.304], [3.817, 4.257, 0.641], [4.901, 0.123, 8.25], [7.838, 0.102, 7.358], [11.21, 7.214, 1.379], [0.66, 6.151, 8.927], [5.793, 3.723, 10.319], [9.481, 1.569, 2.08], [3.974, 5.947, 5.657], [10.335, 3.532, 4.461], [2.826, 9.966, 9.68], [1.979, 4.006, 9.494], [5.213, 10.046, 11.151], [9.372, 8.314, 7.832], [3.701, 1.544, 1.446], [4.596, 7.048, 0.949], [4.17, 8.987, 3.351], [2.127, 0.022, 7.22], [2.538, 10.48, 1.432], [2.231, 6.37, 3.016], [9.31, 0.143, 9.566], [5.879, 0.375, 5.429], [9.701, 6.388, 5.06], [7.119, 1.837, 0.861], [6.736, 9.532, 4.409], [11.099, 4.767, 6.816], [5.192, 2.798, 3.15], [10.177, 0.877, 6.043], [6.293, 4.754, 1.381], [4.423, 9.649, 6.064], [8.401, 3.099, 6.975], [4.943, 1.37, 10.674], [0.526, 7.935, 4.773], [6.954, 5.926, 9.966], [2.182, 8.318, 7.365], [9.21, 4.642, 2.134], [1.76, 6.545, 11.089], [6.274, 7.404, 7.417], [0.136, 4.572, 0.887], [0.593, 10.726, 5.028], [7.219, 9.157, 9.407], [4.134, 2.324, 6.54], [8.015, 2.353, 9.415]]}}, "structure_relaxed_by_dft": {"cubic_cell_side_angstrom": 11.306, "positions_angstrom": {"Al": [[4.974, 10.205, 4.351], [0.436, 11.17, 6.574], [10.887, 9.195, 4.263], [4.402, 1.172, 3.036], [1.813, 9.694, 8.238], [2.256, 5.841, 9.505]], "Hf": [[10.261, 1.754, 4.06], [0.362, 0.554, 9.75], [9.597, 8.497, 1.156], [7.432, 4.188, 8.752], [10.574, 11.283, 1.332], [9.235, 1.478, 7.864], [7.571, 5.563, 2.632], [7.853, 10.83, 5.424], [5.328, 2.805, 0.8], [3.552, 11.197, 11.154], [7.643, 0.616, 2.336], [1.719, 10.998, 3.262], [5.097, 5.623, 10.91], [8.034, 7.289, 8.93], [0.037, 4.048, 8.541], [3.998, 0.295, 6.443], [4.96, 5.873, 7.326], [10.971, 6.138, 10.804], [9.182, 4.621, 5.825], [9.766, 9.597, 9.385]], "La": [[6.918, 0.232, 10.034], [1.703, 2.878, 0.748], [6.244, 2.736, 5.478], [3.999, 2.746, 8.83], [4.273, 5.343, 3.072], [9.273, 3.186, 0.294], [6.055, 8.694, 1.91], [11.16, 5.674, 3.136], [7.539, 7.515, 5.278], [4.93, 9.079, 8.69], [2.848, 7.936, 5.115], [2.156, 8.066, 1.314], [11.108, 7.265, 6.904]], "N": [[9.504, 7.697, 10.464], [8.218, 1.121, 4.305], [5.83, 4.116, 7.507], [8.541, 10.405, 1.357], [11.222, 9.701, 2.545], [0.642, 1.289, 2.846], [11.037, 10.143, 10.972], [3.462, 0.254, 4.291], [11.145, 2.028, 8.411], [8.193, 7.453, 2.144], [0.036, 10.2, 8.146], [9.786, 4.676, 9.744], [4.009, 6.07, 9.135]], "O": [[5.685, 11.248, 2.712], [9.313, 9.391, 5.035], [8.326, 5.721, 7.474], [2.224, 1.233, 10.259], [7.486, 4.68, 4.575], [6.004, 6.707, 3.542], [11.102, 1.621, 0.074], [3.798, 4.218, 0.566], [4.927, 0.038, 8.289], [7.995, 11.295, 7.331], [11.129, 7.161, 1.353], [0.613, 6.177, 8.872], [5.833, 3.73, 10.261], [9.446, 1.605, 2.132], [3.996, 5.909, 5.602], [10.337, 3.649, 4.425], [2.768, 9.849, 9.709], [1.936, 4.053, 9.411], [5.181, 10.003, 11.061], [9.279, 8.302, 7.709], [3.701, 1.524, 1.446], [4.57, 7.04, 0.932], [4.048, 8.942, 3.351], [2.135, 11.226, 7.226], [2.519, 10.469, 1.413], [2.247, 6.305, 2.983], [9.338, 0.263, 9.571], [5.873, 0.322, 5.481], [9.539, 6.391, 4.948], [7.112, 1.828, 0.82], [6.662, 9.461, 4.36], [11.006, 4.824, 6.751], [5.181, 2.786, 3.124], [10.465, 0.943, 5.985], [6.248, 4.747, 1.367], [4.378, 9.536, 6.055], [8.362, 3.079, 6.912], [4.894, 1.416, 10.614], [0.471, 7.7, 4.656], [6.856, 5.971, 9.906], [2.113, 8.213, 7.377], [9.187, 4.644, 2.064], [1.75, 6.579, 10.992], [6.247, 7.427, 7.443], [0.14, 4.511, 0.769], [0.807, 10.292, 5.056], [7.391, 9.191, 9.393], [4.079, 2.262, 6.589], [7.969, 2.34, 9.325]]}}, "run_times": ["melt and quench on the learned potential PET-MAD-S 1.6, 6 runs (98 to 103 atoms): 4,835 to 5,690 s each on 4 vCPUs (Intel Xeon).", "r²SCAN+rVV10 relaxation in VASP, 6 runs (98 to 103 atoms): 346 to 2,020 s each on 16 vCPUs (AMD EPYC, Intel Xeon).", "r²SCAN response to a field in VASP, 4 runs (98 to 103 atoms): 1,861 to 6,482 s each on 16 vCPUs (AMD EPYC).", "r²SCAN+rVV10 force constants in VASP, 4 runs (98 to 103 atoms): 785 to 1,415 s each on 16 vCPUs (AMD EPYC, Intel Xeon).", "r²SCAN+rVV10 elastic constants in VASP, 6 runs (98 to 103 atoms): 1,765 to 3,011 s each on 16 vCPUs (AMD EPYC, Intel Xeon).", "HSE06 levels in VASP, 4 runs (98 to 103 atoms): 319 to 1,129 s each on 16 vCPUs (AMD EPYC, Intel Xeon).", "r²SCAN optical spectrum in VASP, 4 runs (98 to 103 atoms): 678 to 1,276 s each on 16 vCPUs (AMD EPYC, Intel Xeon)."]}